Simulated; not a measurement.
{"formula": "VSiO(PO4)2", "space_group": "P4/ncc", "property": "electric field gradients and quadrupole couplings", "method": {"name": "r²SCAN+U (U = 1 eV on V)", "program": "dft", "known_error": "In our tests on 74 crystals, none a known magnet or with a U, 83 quadrupole couplings lay typically 10% from the measured ones, but small ones can be far off, and in four salts with nearly degenerate d orbitals Fe's Mössbauer splittings were mostly 1.6 to 3 times too large."}, "notes": ["The gradients are for atoms at rest. Vzz is the tensor's principal value of largest size. A coupling is the size of eQVzz/h, for the isotope's tabulated quadrupole moment Q (Stone, IAEA, INDC(NDS)-0833, 2021). A site's number counts its element's sites in the structure's order.", "The gradients are those of the magnetic state, whose order, uneven filling of the orbitals or slight distortion can give a site a gradient or an asymmetry that the structure's symmetry forbids. Where it makes a site's atoms differ, the largest is given. An NQR line leaves out the hyperfine field of that order, which would split it.", "The remaining notes are on the crystal's structure and ground state.", "r²SCAN+U can choose the wrong magnetic order, or give one to a crystal that really has none.", "A U can give moments to a compound with one d electron that really has none, as it does the metal SrVO₃, and VO₂, whose ions really pair."], "caution": "The crystal's structure or ground state is in some doubt; see the notes after the results.", "values": {"sites": {"V": {"Vzz_1e21_V_per_m2": 6.04, "asymmetry": 0.0, "Vzz_axis": "along c (towards a neighbouring O)", "isotope": "51V", "quadrupole_coupling_size_MHz": 7.6, "highest_NQR_line_MHz": 1.63}, "Si": {"Vzz_1e21_V_per_m2": -0.68, "asymmetry": 0.0}, "P": {"Vzz_1e21_V_per_m2": -5.86, "asymmetry": 0.73}, "O1": {"Vzz_1e21_V_per_m2": -0.36, "asymmetry": 0.0, "isotope": "17O", "quadrupole_coupling_size_MHz": 0.223, "highest_NQR_line_MHz": 0.067}, "O2": {"Vzz_1e21_V_per_m2": 10.0, "asymmetry": 0.11, "isotope": "17O", "quadrupole_coupling_size_MHz": 6.22, "highest_NQR_line_MHz": 1.86}, "O3": {"Vzz_1e21_V_per_m2": 12.1, "asymmetry": 0.22, "isotope": "17O", "quadrupole_coupling_size_MHz": 7.52, "highest_NQR_line_MHz": 2.23}}}, "structure": {"origin_choice": 2, "cell": {"a": 8.739, "c": 8.151}, "sites": [["V", "4c", 0.25, 0.25, 0.1445], ["Si", "4b", 0.75, 0.25, 0], ["P", "8f", 0.0706, 0.9294, 0.25], ["O", "4c", 0.25, 0.25, 0.4489], ["O", "16g", 0.0886, 0.0963, 0.6902], ["O", "16g", 0.1094, 0.6905, 0.6115]], "relaxed_in": "r²SCAN+U (U = 1 eV on V)", "starting_structure": "a measured one from the Crystallography Open Database"}, "ground_state": {"method": "r²SCAN+U", "program": "dft", "energy_above_hull_meV_per_atom": 6, "magnetic_order": "antiferromagnetic", "kind_of_order_is_decided_in_this_method": false}, "notes_on_the_results": {"notes": ["By Löwdin's projections, V's d orbitals hold 3.19 electrons, and dxy + dx²−y² − (dxz + dyz)/2 − dz² is +0.26, with z along the axis of Vzz. These counts move charge from anions to cations, so they compare only between sites with like neighbours, and to about 0.03 electron. A positive imbalance makes Vzz more positive, but uneven p orbitals, which aren't counted, often outweigh it.", "The remaining notes are on the crystal's structure and ground state.", "The magnetic order is undecided, since the lowest states are too close to rank with confidence.", "The gap depends on the order: in r²SCAN+U and on the same k-points, another state, with a net moment of 1.0 μB per formula unit, has a gap that is 0.11 eV narrower.", "The electrons with a U may settle in several states, and this is the lowest that a search found in this cell."]}, "run_times": {"this_property": ["r²SCAN+U single point with electric field gradients (52 atoms, 72 k-points, spin-polarised): 72 s on 16 vCPUs (AMD EPYC).", "r²SCAN+U single point (52 atoms, 72 k-points, spin-polarised): 76 s on 16 vCPUs (AMD EPYC).", "Together these used 39 vCPU-minutes."]}}